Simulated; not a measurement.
{"material": "amorphous SiO₂/largely crystalline HfO₂ with an oxide layer of 50% In and 50% Sn", "family": "dipole layers between amorphous silica and largely crystalline hafnia", "design": {"dopant": "Sn", "codopant": "In", "share": 50}, "added_cations_1e14_per_cm2": {"In": 3.63, "Sn": 3.63}, "method": "Learned potentials made this structure. NEP89 quenched the two films, and PET-MAD relaxed them, and then, with every mass set to 25 u, melted the middle of the stack at 5000 K, held it at 3200 K for 4.5 ps, cooled it to 1400 K in 9 ps and then to 100 K, and relaxed it. r²SCAN at 500 eV (PAW, Γ point, dipole correction) then relaxed it for up to 12 steps, towards 0.12 eV/Å. Atoms tagged 0 stayed where the potentials put them, and those tagged 2 moved as one body. The undoped stacks' and crystalline oxides' values were calculated beforehand in the DFT code, with the same PAW files. A threshold shift is the vacuum step of a blank, which is the same stack with a layer of HfO₂, less this stack's.", "check_against_measurements": "This method missed its check: for six elements, differences between mean shifts were 0.32 V off, where 0.25 was allowed and predicting no change gives 0.44. That supports a large change's direction, and not its size. The other quantities are unchecked. No measured shift was compared for In. No measured shift was compared for Sn.", "limits": "There is no silicon channel, gate metal or fixed charge, and the layer was put at the interface by hand. The potentials have no explicit long-range electrostatics. PET-MAD's energies favour large dipoles more than r²SCAN's do, so it probably exaggerates differences between layers. The slab's free faces can set its gap. The melt's height is fixed by an assumed volume for each oxide, which the added thickness mostly repeats.", "note": "This is one small glass. Its step scatters from glass to glass by 0.6 to 1.2 V, depending on the layer, so only the mean of many is a prediction. A state's shares are as the DFT code divides it among the atoms, and another division would give other shares.", "zero_of_the_shifts": "The blank only adds HfO₂ to HfO₂, which should shift nothing, yet its vacuum step lies 0.26 ± 0.05 V from that of the stack with no layer, for an unknown cause. So the zero of these shifts is unsure by about that much, and those from the blank were mostly more negative than the measured ones. This layer's mean shift is negative from the blank and positive from the stack with no layer, so the calculation doesn't show which way it moves a threshold.", "threshold_shift_of_all_cells_V": {"mean": -0.106, "standard_error": 0.069, "cells": 125, "mean_from_the_stack_with_no_layer": 0.149}, "r2SCAN": {"vacuum_step_hafnia_less_silica_eV": -1.548, "slab_gap_eV": 2.508, "highest_filled_state_shares": {"O": 0.96, "Si": 0.03, "Hf": 0.0, "In": 0.01, "Sn": 0.01}, "lowest_empty_state_shares": {"O": 0.57, "Si": 0.03, "Hf": 0.05, "In": 0.14, "Sn": 0.21}, "threshold_shift_V": 0.209, "largest_force_left_eV_per_angstrom": 0.12, "dopants": {"In": {"effective_coordination_number": 4.31, "oxygen_bond_angstrom": 2.082, "share_of_its_oxygens_on_Si": 0.56, "share_of_its_oxygens_on_Hf": 0.38}, "Sn": {"effective_coordination_number": 5.2, "oxygen_bond_angstrom": 2.036, "share_of_its_oxygens_on_Si": 0.31, "share_of_its_oxygens_on_Hf": 0.5}}, "Si_O_Si_bridges": 41, "oxygens_on_one_Si": 14, "O_O_bonds": 0}, "structure_from_the_learned_potentials": {"cell_angstrom": [10.5, 10.5, 29.0], "elements": "O Si O O O O Si O O O Si O O O Si O O Si O Si O Si O O O Si O Si Si O Si Si O O O O Si O O O O O Si O O O O O Si Si Si Si O O O O O O O O Si O O Si Si Si O O Si O Si O Hf O O O Hf Hf Hf O O O Hf Hf O O O Hf Hf O O Hf O O O O Hf O O Hf Hf Hf O O O O O O Hf O Hf O O O O O Hf O Hf Hf O Hf O Hf O O O O O O Hf O Hf O O O O O Hf Hf O O O O O O O In O O O Sn O In O Sn O O Sn In O In O Sn O O", "tags": "1010111101100101101110101000101111011100001000010010101001000001011011002222222111221221121211111221122211222111212121212121212122112212121112111111111111111111111111", "positions_angstrom": [[5.182, 9.642, 12.744], [9.276, 6.598, 8.768], [0.041, 0.354, 12.569], [2.996, 5.014, 5.051], [6.676, 0.331, 11.013], [9.896, 10.115, 15.776], [8.338, 3.732, 11.539], [7.198, 2.904, 10.758], [1.563, 6.036, 6.782], [8.861, 6.576, 10.337], [1.512, 10.188, 12.305], [9.256, 2.443, 7.335], [2.486, 1.594, 8.775], [1.59, 0.667, 17.413], [8.118, 1.306, 7.224], [1.383, 8.669, 12.908], [4.333, 5.023, 12.439], [5.619, 5.34, 8.322], [4.148, 0.935, 10.895], [3.037, 0.442, 9.835], [7.897, 5.091, 12.279], [3.418, 9.474, 7.305], [2.936, 3.199, 13.708], [8.483, 7.932, 8.25], [2.553, 0.575, 13.196], [4.455, 5.193, 5.754], [5.246, 6.572, 5.392], [1.819, 4.564, 6.118], [2.953, 0.194, 16.639], [4.248, 5.209, 7.412], [2.408, 1.792, 14.242], [0.596, 3.784, 10.227], [3.498, 7.113, 10.976], [9.502, 4.073, 10.48], [0.328, 7.123, 8.714], [5.938, 7.002, 12.016], [10.029, 1.611, 11.705], [0.822, 2.414, 11.129], [0.644, 3.569, 8.623], [4.739, 2.2, 7.468], [10.146, 8.079, 6.34], [4.772, 8.794, 6.729], [8.651, 6.529, 11.943], [6.522, 4.073, 7.803], [7.016, 1.912, 6.19], [3.622, 9.763, 8.908], [6.17, 6.789, 7.85], [9.123, 1.086, 10.479], [5.922, 2.996, 6.712], [5.887, 7.631, 6.476], [7.547, 1.395, 10.206], [8.675, 8.676, 6.824], [9.064, 2.645, 12.586], [8.685, 10.321, 6.873], [8.507, 2.031, 15.651], [0.257, 4.085, 6.015], [2.465, 3.141, 6.64], [10.202, 6.225, 12.605], [2.119, 8.528, 7.158], [7.323, 1.287, 8.639], [10.026, 3.853, 7.469], [3.101, 0.407, 6.572], [5.366, 3.873, 5.452], [4.774, 6.178, 11.303], [0.922, 7.451, 7.221], [5.341, 0.524, 11.94], [5.559, 1.792, 12.943], [9.201, 5.213, 7.869], [3.426, 4.749, 13.721], [5.329, 5.41, 9.923], [3.167, 1.871, 7.32], [7.318, 8.254, 5.986], [9.641, 2.381, 22.419], [8.286, 9.385, 23.88], [3.036, 5.881, 23.89], [8.286, 5.88, 23.881], [9.654, 5.88, 22.413], [6.984, 4.128, 23.519], [9.654, 9.382, 22.411], [9.374, 5.995, 20.35], [4.53, 2.856, 20.148], [4.299, 9.235, 20.234], [1.739, 7.63, 23.52], [6.991, 7.631, 23.511], [6.699, 6.29, 19.78], [8.228, 0.645, 21.93], [5.836, 2.383, 23.948], [10.328, 1.574, 16.484], [3.316, 7.546, 19.547], [2.978, 4.123, 21.939], [9.717, 5.653, 17.815], [1.731, 0.633, 23.527], [6.927, 5.713, 16.663], [2.576, 3.532, 17.848], [8.03, 8.033, 15.189], [8.361, 8.169, 17.831], [5.49, 9.66, 18.725], [0.584, 2.381, 23.949], [5.507, 4.129, 22.135], [7.881, 3.76, 16.685], [1.292, 5.202, 17.528], [4.402, 5.881, 22.417], [0.258, 4.128, 22.137], [5.846, 5.886, 23.939], [7.138, 0.266, 17.932], [9.308, 2.274, 20.289], [2.99, 7.633, 21.935], [5.506, 0.635, 22.135], [4.389, 2.382, 22.426], [0.207, 7.001, 15.64], [2.57, 3.366, 19.889], [4.086, 5.759, 20.286], [5.847, 9.38, 23.941], [9.752, 0.506, 18.255], [5.516, 7.633, 22.123], [4.963, 4.715, 17.88], [6.984, 0.634, 23.518], [7.056, 9.366, 20.045], [4.401, 9.383, 22.419], [8.35, 0.479, 19.727], [3.027, 2.384, 23.908], [0.919, 0.002, 19.342], [8.228, 4.122, 21.931], [9.414, 4.148, 19.485], [0.594, 5.885, 23.944], [1.77, 8.748, 19.265], [3.035, 9.384, 23.891], [7.473, 3.79, 18.74], [0.258, 0.635, 22.136], [2.976, 0.645, 21.94], [4.976, 6.418, 16.561], [2.621, 9.384, 15.799], [1.733, 4.128, 23.526], [8.278, 2.383, 23.899], [9.69, 9.548, 20.271], [0.268, 7.632, 22.126], [8.911, 4.937, 15.204], [8.241, 7.633, 21.926], [5.724, 4.539, 19.651], [8.13, 7.538, 19.848], [6.732, 10.139, 14.968], [0.594, 9.378, 23.942], [0.965, 4.577, 19.464], [5.313, 7.501, 15.019], [9.731, 3.164, 17.605], [1.55, 4.932, 10.709], [8.208, 7.894, 12.643], [6.743, 1.62, 14.522], [6.13, 2.915, 16.042], [4.08, 4.961, 15.235], [2.099, 5.731, 13.589], [6.404, 8.272, 13.523], [1.853, 10.241, 10.739], [0.846, 8.841, 14.961], [2.784, 6.504, 17.749], [8.036, 9.67, 16.393], [4.944, 7.889, 18.066], [1.649, 1.712, 19.965], [8.713, 6.674, 16.408], [4.168, 3.257, 16.57], [3.39, 1.46, 15.575], [1.683, 6.7, 11.68], [1.164, 4.346, 15.757], [0.228, 5.374, 14.382], [4.187, 0.24, 17.658], [0.935, 1.804, 14.852]]}, "structure_after_r2SCAN": {"cell_angstrom": [10.5, 10.5, 29.0], "elements": "O Si O O O O Si O O O Si O O O Si O O Si O Si O Si O O O Si O Si Si O Si Si O O O O Si O O O O O Si O O O O O Si Si Si Si O O O O O O O O Si O O Si Si Si O O Si O Si O Hf O O O Hf Hf Hf O O O Hf Hf O O O Hf Hf O O Hf O O O O Hf O O Hf Hf Hf O O O O O O Hf O Hf O O O O O Hf O Hf Hf O Hf O Hf O O O O O O Hf O Hf O O O O O Hf Hf O O O O O O O In O O O Sn O In O Sn O O Sn In O In O Sn O O", "tags": "1010111101100101101110101000101111011100001000010010101001000001011011002222222111221221121211111221122211222111212121212121212122112212121112111111111111111111111111", "positions_angstrom": [[5.122, 9.529, 12.671], [9.276, 6.598, 8.768], [0.004, 0.236, 12.52], [2.996, 5.014, 5.051], [6.598, 0.253, 10.953], [9.973, 9.88, 15.597], [8.321, 3.668, 11.541], [7.166, 2.834, 10.793], [1.563, 6.036, 6.782], [8.844, 6.507, 10.309], [1.454, 10.062, 12.197], [9.256, 2.443, 7.335], [2.486, 1.594, 8.775], [1.66, 0.402, 17.248], [8.118, 1.306, 7.224], [1.346, 8.525, 12.747], [4.342, 4.896, 12.328], [5.619, 5.34, 8.322], [4.071, 0.901, 10.897], [2.988, 0.421, 9.814], [7.891, 5.037, 12.262], [3.418, 9.474, 7.305], [2.933, 3.024, 13.52], [8.483, 7.932, 8.25], [2.546, 0.382, 13.074], [4.455, 5.193, 5.754], [5.246, 6.572, 5.392], [1.819, 4.564, 6.118], [3.019, -0.042, 16.449], [4.248, 5.209, 7.412], [2.436, 1.62, 14.094], [0.576, 3.705, 10.229], [3.504, 7.03, 10.908], [9.484, 3.99, 10.48], [0.328, 7.123, 8.714], [5.929, 6.906, 11.99], [9.996, 1.518, 11.695], [0.783, 2.319, 11.109], [0.644, 3.569, 8.623], [4.739, 2.2, 7.468], [10.146, 8.079, 6.34], [4.772, 8.794, 6.729], [8.636, 6.477, 11.91], [6.522, 4.073, 7.803], [7.016, 1.912, 6.19], [3.622, 9.763, 8.908], [6.17, 6.789, 7.85], [9.063, 0.998, 10.495], [5.922, 2.996, 6.712], [5.887, 7.631, 6.476], [7.499, 1.336, 10.21], [8.675, 8.676, 6.824], [9.048, 2.566, 12.589], [8.685, 10.321, 6.873], [8.569, 1.763, 15.537], [0.257, 4.085, 6.015], [2.465, 3.141, 6.64], [10.185, 6.168, 12.562], [2.119, 8.528, 7.158], [7.323, 1.287, 8.639], [10.026, 3.853, 7.469], [3.101, 0.407, 6.572], [5.366, 3.873, 5.452], [4.77, 6.098, 11.26], [0.922, 7.451, 7.221], [5.272, 0.426, 11.895], [5.512, 1.666, 12.923], [9.201, 5.213, 7.869], [3.418, 4.576, 13.581], [5.361, 5.352, 9.908], [3.167, 1.871, 7.32], [7.318, 8.254, 5.986], [9.67, 2.081, 22.216], [8.315, 9.085, 23.677], [3.065, 5.581, 23.687], [8.315, 5.58, 23.678], [9.683, 5.58, 22.21], [7.014, 3.828, 23.316], [9.683, 9.082, 22.208], [9.42, 5.71, 20.153], [4.587, 2.566, 19.933], [4.338, 8.954, 20.043], [1.768, 7.33, 23.316], [7.02, 7.331, 23.308], [6.736, 6.015, 19.592], [8.257, 0.345, 21.726], [5.865, 2.083, 23.744], [10.401, 1.32, 16.338], [3.356, 7.264, 19.361], [3.007, 3.823, 21.735], [9.722, 5.354, 17.63], [1.76, 0.333, 23.324], [6.97, 5.47, 16.492], [2.617, 3.283, 17.628], [8.114, 7.808, 15.044], [8.429, 7.917, 17.668], [5.522, 9.378, 18.541], [0.613, 2.081, 23.746], [5.536, 3.829, 21.932], [7.959, 3.527, 16.534], [1.317, 4.942, 17.33], [4.431, 5.581, 22.214], [0.287, 3.828, 21.933], [5.875, 5.586, 23.736], [7.182, -0.008, 17.744], [9.356, 1.966, 20.097], [3.019, 7.333, 21.732], [5.535, 0.335, 21.932], [4.419, 2.082, 22.223], [0.27, 6.744, 15.543], [2.636, 3.119, 19.666], [4.124, 5.462, 20.087], [5.876, 9.08, 23.738], [9.805, 0.214, 18.071], [5.546, 7.333, 21.92], [5.015, 4.456, 17.716], [7.014, 0.334, 23.315], [7.095, 9.073, 19.845], [4.43, 9.083, 22.216], [8.39, 0.186, 19.535], [3.056, 2.084, 23.704], [0.97, -0.258, 19.178], [8.258, 3.822, 21.728], [9.488, 3.855, 19.323], [0.624, 5.585, 23.74], [1.823, 8.496, 19.091], [3.064, 9.084, 23.688], [7.542, 3.529, 18.571], [0.287, 0.335, 21.933], [3.006, 0.345, 21.737], [5.028, 6.172, 16.392], [2.69, 9.147, 15.607], [1.762, 3.828, 23.323], [8.307, 2.083, 23.695], [9.734, 9.264, 20.077], [0.298, 7.332, 21.923], [8.948, 4.698, 15.029], [8.27, 7.333, 21.722], [5.786, 4.256, 19.468], [8.171, 7.251, 19.654], [6.855, 9.928, 14.766], [0.623, 9.078, 23.739], [1.021, 4.321, 19.271], [5.37, 7.35, 14.931], [9.826, 2.903, 17.449], [1.543, 4.818, 10.757], [8.188, 7.876, 12.521], [6.859, 1.426, 14.348], [6.215, 2.694, 15.881], [4.106, 4.75, 15.077], [2.116, 5.593, 13.48], [6.405, 8.204, 13.444], [1.768, 10.182, 10.631], [0.903, 8.576, 14.831], [2.808, 6.238, 17.58], [8.126, 9.439, 16.233], [4.972, 7.615, 17.903], [1.703, 1.475, 19.765], [8.744, 6.429, 16.25], [4.248, 3.018, 16.386], [3.423, 1.248, 15.404], [1.676, 6.644, 11.595], [1.208, 4.112, 15.552], [0.248, 5.157, 14.222], [4.263, -0.01, 17.452], [0.969, 1.629, 14.707]]}, "run_times": ["melt and quench of 2 cells with the learned potential PET-MAD, 64 runs (166 atoms): 2,500 to 6,075 s each on 4 vCPUs (AMD EPYC, Intel Xeon).", "r²SCAN relaxation, 127 runs (166 atoms): 131 to 1,155 s each on 16 vCPUs (AMD EPYC, Intel Xeon).", "HSE06 single point, 4 runs (166 atoms): 437 to 1,219 s each on 16 vCPUs (AMD EPYC, Intel Xeon)."]}